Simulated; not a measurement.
{"formula": "Cu5Si", "space_group": "P-62m", "property": "relaxed structure and formation energy", "method": {"name": "r²SCAN", "program": "dft", "known_error": "On alloys and other crystals with few anions or none in our tests, it missed measured formation enthalpies by 0.05 eV per atom and volumes by 1.5% on average. Its competing phases and elements may have used one too. Put on one zero, their energies agreed within 0.13 meV per atom in nine of ten, but about one magnetic run in fifty ended in another state."}, "notes": ["A learned potential took the relaxation's first steps, and DFT finished it. No distortion of lower symmetry was looked for, except any that an order of spins or orbitals brings, so the crystal may be unstable against one.", "The hull is built from a list of measured and predicted phases of these elements, in the same method. Most of those were relaxed by a learned potential and then loosely by DFT, which in a few left the potential's cell as it was.", "In our tests the cohesive energies of 22 transition metals missed by 0.4 eV per atom on average, and a compound carries its elements' errors in proportion.", "The states at the Fermi level are averaged over about 0.1 eV.", "A label such as Cu1 counts that element's sites, in the structure's order.", "The formation energy is relative to fcc Cu and diamond Si.", "Our list of phases has no other structure of this formula, so none was compared."], "values": {"formation_energy_eV_per_atom": -0.053, "energy_above_hull_meV_per_atom": 15, "cohesive_energy_eV_per_atom": 4.08, "band_gap_eV": 0.0, "states_at_fermi_level_per_eV_per_atom": 0.31, "unenhanced_sommerfeld_coefficient_mJ_per_K2_per_mol_of_atoms": 0.74, "density_g_per_cm3": 8.31, "volume_Å3_per_atom": 11.52, "magnetic_order": "none", "dimensions_of_bonding": 3, "is_polar": false, "nearest_neighbours_Å": {"Cu–Cu": 2.49, "Cu–Si": 2.51}, "neighbours": {"Cu1": "9 Cu at 2.54 Å and 3 Si at 2.54 Å [anticuboctahedron]", "Cu2": "10 Cu (2 at 2.49, 4 at 2.54 and 4 at 2.57 Å) and 2 Si at 2.51 Å [anticuboctahedron]", "Si": "12 Cu (6 at 2.51 and 6 at 2.54 Å) [anticuboctahedron]"}, "lowest_mixture_of_other_formulas": [{"formula": "Cu4Si", "space_group": "P2_13", "share_of_atoms": 0.833, "formation_energy_eV_per_atom": -0.081, "structure_is_from": "our own calculations"}, {"formula": "Cu", "share_of_atoms": 0.167}], "energy_above_that_mixture_meV_per_atom": 15}, "measured": ["Measured on Cu5Si (cubic, P4332): density 7.9 g/cm³.", "Measured on Cu5Si (γ, β-Mn type, P4132): density 7.94 g/cm³."], "structure": {"cell": {"a": 4.401, "c": 4.119}, "sites": [["Cu", "2c", "1/3", "2/3", 0], ["Cu", "3g", 0.3264, 0, 0.5], ["Si", "1a", 0, 0, 0]], "relaxed_in": "r²SCAN", "before_relaxation": {"source": "a calculated one from the Alexandria database", "space_group": "P-62m", "cell": {"a": 4.489, "c": 4.119}, "sites": [["Cu", "2c", "1/3", "2/3", 0], ["Cu", "3g", 0.3253, 0, 0.5], ["Si", "1a", 0, 0, 0]]}}, "notes_on_the_results": {"notes": ["The relaxed crystal is itself among the listed phases, one from Alexandria.", "No lower state came from starting with parallel spins."]}, "run_times": {"relaxation_and_ground_state": ["The learned potential PET-MAD, first guess at the structure, which DFT may not use (6 atoms): 10 s on 4 vCPUs (AMD EPYC).", "r²SCAN single point, 5 runs (6 atoms): from 7 s to 19 s (both of those: 576 k-points, spin-polarised, light settings) on 4 vCPUs (AMD EPYC), summing to 54 s.", "r²SCAN relaxation, 2 runs (6 atoms): 16 s (9×9×9 k-mesh, 5 steps) and 33 s (1,452 k-points, 7 steps) on 4 vCPUs (AMD EPYC).", "r²SCAN single point with band energies (6 atoms, 810 k-points, bands at 255 k-points): 11 s on 4 vCPUs (AMD EPYC).", "Together these used 8.3 vCPU-minutes."]}}